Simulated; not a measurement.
{"series": "CH3C(O)CHCCH2*, on the clean faces of conductors", "what_changes": "the face", "about": "These values are gathered from the members' own records, and the series may have further members that aren't given here. A pair of members is compared in the methods that have both. The methods disagree on it if two put it in opposite orders, each by more than any stated margin, and it's otherwise too close to tell if one is within that margin. Signs are counted likewise. A percentage is null where the mean size is within the margin. Agreement between methods doesn't show that they're right.", "quantities": [{"quantity": "the energy of CH3C(O)CHCCH2(g) → CH3C(O)CHCCH2*, in eV", "methods_and_checks": ["Plane-wave PAW DFT. rev-vdW-DF2 made the structures and vibrations, from starts that learned potentials proposed, and r²SCAN+rVV10, optB88-vdW and RPBE are single points on those structures. optB88-vdW is close kin to rev-vdW-DF2, so their agreement shows little, and RPBE has no dispersion, so it binds large fragments too weakly. A star marks what is adsorbed. Each fragment is alone in its cell on a clean face, where a film that grows is crowded and rough. Energies are electronic, with no zero-point energy unless they say so. Against 9 binding energies of H, O and small molecules on Ru, Rh and Ir, derived from measurements, the mean absolute error was 0.33 eV (29% of the mean size) in rev-vdW-DF2, 0.49 (43%) in r²SCAN+rVV10, 0.33 (29%) in optB88-vdW and 0.29 (25%) in RPBE. In rev-vdW-DF2, all of them were too strong. RPBE's error is mostly that of NH₃ and two alkanes, which it binds too weakly or not at all. In rev-vdW-DF2, 7 differences between them of over 0.2 eV (0.61 on average) were 25% off, and 100% had the right sign. So rev-vdW-DF2 missed our pass mark (0.2 eV and 25%, with differences under 50% off and 85% right in sign). Trends between faces are barely tested. No measured case had a halogen, a precursor or a large ligand, or was on Mo or a compound."], "members": [{"member": "Al₃Sc(111)", "rev-vdW-DF2": -3.25, "r²SCAN+rVV10": -3.47, "optB88-vdW": -3.29, "RPBE": -1.77}, {"member": "IrAl(110)", "rev-vdW-DF2": -2.76, "r²SCAN+rVV10": -3.01, "optB88-vdW": -2.74, "RPBE": -1.58}, {"member": "IrSi(011)", "rev-vdW-DF2": -2.94, "r²SCAN+rVV10": -3.31, "optB88-vdW": -2.85, "RPBE": -1.54}, {"member": "Mo(321)", "rev-vdW-DF2": -4.66, "r²SCAN+rVV10": -5.11, "optB88-vdW": -4.47, "RPBE": -2.9}, {"member": "NiSi₂(111)", "rev-vdW-DF2": -2.82, "r²SCAN+rVV10": -3.18, "optB88-vdW": -2.82, "RPBE": -1.54}, {"member": "PtSi(011)", "rev-vdW-DF2": -3.31, "r²SCAN+rVV10": -3.77, "optB88-vdW": -3.33, "RPBE": -2.27}, {"member": "RuAl(110)", "rev-vdW-DF2": -3.3, "r²SCAN+rVV10": -3.69, "optB88-vdW": -3.17, "RPBE": -1.74}, {"member": "ScSi(010)", "rev-vdW-DF2": -3.72, "r²SCAN+rVV10": -3.95, "optB88-vdW": -3.85, "RPBE": -2.54}, {"member": "η₂-CuAl(001)", "rev-vdW-DF2": -3.28, "r²SCAN+rVV10": -3.46, "optB88-vdW": -3.45, "RPBE": -2.09}], "agreement": {"margin": 0.05, "all methods but RPBE": {"on_each_member's_sign": {"agree": 9, "disagree": 0}, "on_each_pair's_order": {"agree": 29, "disagree": 3, "too_close_to_tell": 4}}, "all methods": {"on_each_member's_sign": {"agree": 9, "disagree": 0}, "on_each_pair's_order": {"agree": 27, "disagree": 3, "too_close_to_tell": 6}}, "r²SCAN+rVV10 against rev-vdW-DF2": {"on_each_member's_sign": {"agree": 9, "disagree": 0}, "on_each_pair's_order": {"agree": 31, "disagree": 0, "too_close_to_tell": 5}, "mean_difference": -0.323, "mean_absolute_difference_as_percent_of_the_mean_size": 9.7, "mean_absolute_difference_in_changes_between_members_as_percent_of_their_mean_size": 20.3}, "optB88-vdW against rev-vdW-DF2": {"on_each_member's_sign": {"agree": 9, "disagree": 0}, "on_each_pair's_order": {"agree": 29, "disagree": 0, "too_close_to_tell": 7}, "mean_difference": 0.00778, "mean_absolute_difference_as_percent_of_the_mean_size": 2.6, "mean_absolute_difference_in_changes_between_members_as_percent_of_their_mean_size": 22.7}, "RPBE against rev-vdW-DF2": {"on_each_member's_sign": {"agree": 9, "disagree": 0}, "on_each_pair's_order": {"agree": 28, "disagree": 0, "too_close_to_tell": 8}, "mean_difference": 1.34, "mean_absolute_difference_as_percent_of_the_mean_size": 40.2, "mean_absolute_difference_in_changes_between_members_as_percent_of_their_mean_size": 43.6}}}]}